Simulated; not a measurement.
{"formula": "Rb2Y2PaTe6", "space_group": "C2/m", "property": "magnetic ground state among collinear orders", "method": {"name": "r²SCAN+rVV10", "program": "dft", "known_error": "On compounds of Ce, Yb and the actinides in our tests, it told rightly whether a magnet has a net moment or is an antiferromagnet in 29 of 41, and gave moments to 30 of 43 that have no magnetic order. Its competing phases and elements may have used any of our builds. Put on one zero, their energies agreed within 0.13 meV per atom in nine of ten, but about one magnetic run in fifty ended in another state."}, "notes": ["The moments are spins alone, and a site's is that within a sphere whose radius is about 0.4 of its atom's shortest bond.", "The values with spin–orbit coupling rest on a further run, with no atom moved and the spins started along c. All the others leave it out.", "Few compounds of Pa have been made, so a missing competing phase is likelier than usual.", "A partly filled 5f shell has several states in r²SCAN, and a calculation can end in one that is up to 0.1 eV per atom above the lowest, with another gap and another ranking of the magnetic orders.", "The moments on protactinium are the spins alone, without the orbital moment, which opposes the spin and is usually as large or larger. The real moments on protactinium, and their order, may be quite different, or they may vanish.", "With moments on an open 5f shell, the gap in r²SCAN+rVV10 was typically one to two thirds of HSE06's in our tests, both without spin–orbit coupling, which may narrow them.", "With spin–orbit coupling a gap in r²SCAN+rVV10 is usually too narrow, so it needn't be nearer the real one than the gap without."], "caution": "Some of these results are doubtful; see the notes after them.", "structure": {"cell": {"a": 7.673, "b": 13.297, "c": 8.985, "beta": 106.62}, "sites": [["Rb", "4g", 0, 0.1664, 0], ["Y", "4h", 0, 0.3325, 0.5], ["Pa", "2c", 0, 0, 0.5], ["Te", "4i", 0.2683, 0, 0.2989], ["Te", "8j", 0.2356, 0.1655, 0.7023]], "relaxed_in": "r²SCAN+rVV10", "starting_structure": "a calculated one from the Alexandria database"}, "values": {"magnetic_order": "ferromagnetic", "kind_of_order_is_decided_in_this_method": false, "net_moment_μB_per_formula_unit": 1.0, "magnetisation_T": 0.027, "site_moments_μB": {"Pa": 1.05}, "with_spin_orbit": {"sizes_of_spin_moments_μB": {"Pa": 0.96}, "net_spin_moment_μB_per_formula_unit": 0.94}, "without_it_on_the_same_k_points": {"sizes_of_spin_moments_μB": {"Pa": 1.05}, "net_spin_moment_μB_per_formula_unit": 1.0}, "list_of_orders": [{"order": "spins opposed in none of the Pa–Pa pairs at 7.68 Å and all at 8.99 Å", "energy_meV_per_magnetic_atom": 0.0}, {"order": "parallel spins", "energy_meV_per_magnetic_atom": 0}, {"order": "spins opposed in 2/3 of the Pa–Pa pairs at 7.68 Å and none at 8.99 Å", "energy_meV_per_magnetic_atom": 0.8}, {"order": "spins opposed in 2/3 of the Pa–Pa pairs at 7.68 Å and all at 8.99 Å", "energy_meV_per_magnetic_atom": 0.8}]}, "ground_state": {"method": "r²SCAN+rVV10", "program": "dft", "energy_above_hull_meV_per_atom": 8}, "notes_on_the_results": {"notes": ["By their coarse meshes of k-points, the list's energies can be several meV off.", "The magnetic order is undecided, since the lowest states are too close to rank with confidence. One of them has opposed spins and no net moment, and the values are for another. The spins lie 7.7 Å or more apart and hardly couple, so they would be paramagnetic at all but the lowest temperatures.", "This is the lowest state found from seven collinear starts. The list's distances and energies, per Pa, are from rougher runs with fewer k-points, on the structure relaxed from parallel spins. With the full k-points, and relaxed only where that promised a gain, the best other state lies within 0.1 meV per Pa of it. In the rougher runs, an opposed order at +0.8 meV per Pa has a gap in r²SCAN+rVV10 that is 0.05 eV wider than parallel spins'. The list leaves out the state without moments, which lies at +518."]}}